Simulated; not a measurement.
{"formula": "PrIr3B2", "space_group": "P6/mmm", "property": "relaxed structure and formation energy", "method": {"name": "r²SCAN", "program": "our DFT code", "known_error": "On compounds of trivalent lanthanides with 4f in the core in our tests, it missed measured volumes by 1.5% and five formation enthalpies by 0.1 eV per atom on average. Its competing phases and elements may have used one too. Put on one zero, their energies agreed within 0.13 meV per atom in nine of ten, but about one magnetic run in fifty ended in another state."}, "notes": ["A learned potential took the relaxation's first steps, and DFT finished it. No distortion of lower symmetry was looked for, except any that an order of spins or orbitals brings, so the crystal may be unstable against one.", "The values with spin–orbit coupling rest on a further run, with no atom moved. All the others leave it out. In our tests on six compounds, our DFT code and VASP differed by 0.01 eV per atom on average in the coupling's effect on the formation energy. The coupling's change in the states at the Fermi level is from a coarse mesh of k-points, which in our tests left it up to 0.06 per eV per atom off.", "The hull is built from a list of measured and predicted phases of these elements, in the same method. Most of those were relaxed by a learned potential and then loosely by DFT, which in a few left the potential's cell as it was.", "The states at the Fermi level are averaged over about 0.1 eV.", "The formation energy is relative to double hcp Pr, fcc Ir and α-rhombohedral B.", "Our list of phases has no other structure of this formula, so none was compared.", "Pr is calculated as trivalent, with its 4f electrons held in the core, so their moment and levels are left out. Its PAW file is pslibrary's, regenerated with an added f projector that was set by agreement with VASP.", "Holding 4f in the core leaves false steps in formation energy from one lanthanide to the next. The energy above the hull mostly cancels these steps. A frozen 4f shell overstates the lanthanides' contraction. In our r²SCAN tests against measured cells, insulators' volumes were typically 2% too large with Pr or Nd and 1 to 2% too small with Dy to Tm, against 0.5% too large with Y, La or Lu.", "Its values with spin–orbit coupling are our DFT code's without it, plus the changes that VASP finds in r²SCAN, since our DFT code can't add it with our PAW files that hold 4f electrons in the core."], "structure": {"cell": {"a": 5.553, "c": 3.099}, "sites": [["Pr", "1a", 0, 0, 0], ["Ir", "3g", 0.5, 0, 0.5], ["B", "2c", "1/3", "2/3", 0]], "relaxed_in": "r²SCAN", "before_relaxation": {"source": "a measured one from the Crystallography Open Database", "space_group": "P6/mmm", "cell": {"a": 5.511, "c": 3.103}, "sites": [["Pr", "1a", 0, 0, 0], ["Ir", "3g", 0.5, 0, 0.5], ["B", "2c", "1/3", "2/3", 0]]}}, "values": {"formation_energy_eV_per_atom": -0.681, "energy_above_hull_meV_per_atom": 39, "band_gap_eV": 0.0, "states_at_fermi_level_per_eV_per_atom": 0.39, "unenhanced_sommerfeld_coefficient_mJ_per_K2_per_mol_of_atoms": 0.92, "density_g_per_cm3": 14.83, "volume_Å3_per_atom": 13.79, "magnetic_order_without_4f_moments": "none", "formation_energy_with_spin_orbit_eV_per_atom": -0.663, "band_gap_with_spin_orbit_eV": 0.0, "states_at_fermi_level_with_spin_orbit_per_eV_per_atom": 0.41, "dimensions_of_bonding": 3, "is_polar": false, "nearest_neighbours_Å": {"Ir–B": 2.23, "Pr–Pr": 3.1}, "neighbours": {"Pr": "2 Pr at 3.10 Å, 12 Ir at 3.18 Å and 6 B at 3.21 Å", "Ir": "4 B at 2.23 Å, 6 Ir (4 at 2.78 and 2 at 3.10 Å) and 4 Pr at 3.18 Å", "B": "6 Ir at 2.23 Å and 3 Pr at 3.21 Å [BIr₆Pr₃ tricapped trigonal prism]"}, "lowest_mixture_of_other_formulas": [{"formula": "Pr2Ir5B4", "space_group": "Fmmm", "share_of_atoms": 0.458, "formation_energy_eV_per_atom": -0.779, "structure_is_from": "OQMD"}, {"formula": "Pr2Ir9B6", "space_group": "P6/mmm", "share_of_atoms": 0.354, "formation_energy_eV_per_atom": -0.636, "structure_is_from": "Alexandria"}, {"formula": "Pr2Ir5B2", "space_group": "R-3m", "share_of_atoms": 0.188, "formation_energy_eV_per_atom": -0.735, "structure_is_by_analogy": true}], "energy_above_that_mixture_meV_per_atom": 39}, "measured": ["Measured at an unlisted temperature: a = 5.511 Å and c = 3.103 Å (Sologub et al., Journal of Alloys and Compounds, 2003; COD 1510724). The relaxed volume is 1.4% larger.", "Measured: volume 13.60 Å³/atom (diffraction)."], "notes_on_the_results": {"notes": ["The relaxed crystal is itself among the listed phases, one from the Materials Project, and the Materials Project or the COD lists a sample in its space group.", "No lower state came from starting with parallel spins."]}, "run_times": {"relaxation_and_ground_state": ["Our DFT code, r²SCAN single point, 5 runs (6 atoms): from 6 s (539 k-points, light settings) to 10 s (1,296 k-points) on 4 vCPUs (AMD EPYC), summing to 40 s.", "Our DFT code, r²SCAN relaxation (6 atoms, 588 k-points, 6 steps): 17 s on 4 vCPUs (AMD EPYC).", "Our DFT code, r²SCAN relaxation (6 atoms, 1,296 k-points, 6 steps): 9 s on 16 vCPUs (AMD EPYC).", "Our DFT code, r²SCAN single point with band energies (6 atoms, 637 k-points, bands at 223 k-points): 13 s on 4 vCPUs (AMD EPYC)."]}}